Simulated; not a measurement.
{"series": "The resistivity of foreign atoms on the Si site of LuSi", "what_changes": "the foreign element", "about": "These values are gathered from the members' own records, and the series may have further members that aren't given here. A pair of members is compared in the methods that have both. The methods disagree on it if two put it in opposite orders, each by more than any stated margin, and it's otherwise too close to tell if one is within that margin. Signs are counted likewise. A percentage is null where the mean size is within the margin. Agreement between methods doesn't show that they're right.", "quantities": [{"quantity": "the added resistivity in the dilute limit, in µΩ·cm per at.%, as a mean over directions", "methods_and_checks": ["The cold residual resistivity of a lone relaxed defect, by plane-wave PAW DFT, with no spin–orbit coupling. This method passed its lab check on elemental metals. The main method differed from the measured residual resistivities of 67 solutes and vacancies, in 12 elemental metals, by 30% on average, where our limit for passing is 35%. The 6 vacancies were off by a factor of 1.6 on average (5 too high), and the 12 solutes in cobalt by a factor of 1.6 on average (11 too low). The worst was a magnetic solute, too low by a factor of 4.9 in r²SCAN, but within a quarter in three other functionals. The main method differed from 6 less certain values, among them Ru's only two, by a factor of 2.3 on average. We found no measurement for Rh, Ir or a compound."], "members": [{"member": "C", "note": "Another form lies within 0.04 eV, and may be the real one.", "r²SCAN": 21.1, "PBEsol": 19.0, "RPBE": 20.4, "LAK": 21.5}, {"member": "N bound to a vacancy on the Si site", "r²SCAN": 60.7, "PBEsol": 58.8, "RPBE": 58.7, "LAK": 59.7}, {"member": "O bound to a vacancy on the Si site", "note": "Another form lies within 0.04 eV, and may be the real one.", "r²SCAN": 52.3, "PBEsol": 49.9, "RPBE": 50.9, "LAK": 52.4}, {"member": "Cl bound to a vacancy on the Si site", "r²SCAN": 33.4, "PBEsol": 31.8, "RPBE": 31.7, "LAK": 33.5}], "agreement": {"margin": 0.1, "all methods": {"on_each_member's_sign": {"agree": 4, "disagree": 0}, "on_each_pair's_order": {"agree": 6, "disagree": 0}}, "PBEsol against r²SCAN": {"on_each_member's_sign": {"agree": 4, "disagree": 0}, "on_each_pair's_order": {"agree": 6, "disagree": 0}, "mean_difference": -2.0, "mean_absolute_difference_as_percent_of_the_mean_size": 4.8, "mean_absolute_difference_in_changes_between_members_as_percent_of_their_mean_size": 1.9}, "RPBE against r²SCAN": {"on_each_member's_sign": {"agree": 4, "disagree": 0}, "on_each_pair's_order": {"agree": 6, "disagree": 0}, "mean_difference": -1.45, "mean_absolute_difference_as_percent_of_the_mean_size": 3.5, "mean_absolute_difference_in_changes_between_members_as_percent_of_their_mean_size": 3.1}, "LAK against r²SCAN": {"on_each_member's_sign": {"agree": 4, "disagree": 0}, "on_each_pair's_order": {"agree": 6, "disagree": 0}, "mean_difference": -0.1, "mean_absolute_difference_as_percent_of_the_mean_size": 1.0, "mean_absolute_difference_in_changes_between_members_as_percent_of_their_mean_size": 3.1}}}]}